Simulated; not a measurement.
{"formula": "BaMnO3", "space_group": "R-3m", "property": "magnetic ground state among collinear orders", "method": {"name": "r²SCAN+U (U = 1.7 eV on Mn)", "program": "dft", "known_error": "On oxides and halides with a U in our tests, it told rightly whether a magnet has a net moment or is an antiferromagnet in 158 of 184, missed measured ordered moments by 0.3 μB on average, and gave an order to 10 of 11 that really have none. Its competing phases and elements may have used any of our builds. Put on one zero, their energies agreed within 0.13 meV per atom in nine of ten, but about one magnetic run in fifty ended in another state."}, "notes": ["The moments are spins alone, and a site's is that within a sphere whose radius is about 0.4 of its atom's shortest bond.", "A label such as Mn1 counts that element's sites, in the structure's order.", "A crystal with this formula and space group has been made, but this one began from another, predicted structure, and needn't have the same arrangement of atoms.", "In our tests on oxides, the gap in r²SCAN with a U missed measured ones by 0.5 eV on average, and was about as often too wide as too narrow."], "caution": "Some of these results are doubtful; see the notes after them.", "structure": {"cell": {"a": 5.689, "c": 35.466}, "sites": [["Ba", "3a", 0, 0, 0], ["Ba", "6c", 0, 0, 0.1337], ["Ba", "6c", 0, 0, 0.2654], ["Mn", "3b", 0, 0, 0.5], ["Mn", "6c", 0, 0, 0.3614], ["Mn", "6c", 0, 0, 0.4312], ["O", "9e", 0.5, 0, 0], ["O", "18h", 0.1464, 0.8536, 0.6028], ["O", "18h", 0.1489, 0.8511, 0.466]], "relaxed_in": "r²SCAN+U (U = 1.7 eV on Mn)", "starting_structure": "a calculated one from the Materials Project"}, "values": {"magnetic_order": "antiferromagnetic", "kind_of_order_is_decided_in_this_method": true, "net_moment_μB_per_formula_unit": 0.0, "site_moments_μB": {"Mn1": [2.53, -2.53], "Mn2": [2.58, -2.58], "Mn3": [2.52, -2.52], "O2": [0.04, -0.04]}, "list_of_orders": [{"order": "the ground state's order (spins opposed in all of the Mn1–Mn3 pairs at 2.47 Å, all of the Mn2–Mn3 pairs at 2.49 Å and all of the Mn2–Mn2 pairs at 3.84 Å)", "energy_meV_per_magnetic_atom": -73}, {"order": "spins opposed in all of the Mn1–Mn3 pairs at 2.47 Å, all of the Mn2–Mn3 pairs at 2.49 Å and 2/3 of the Mn2–Mn2 pairs at 3.84 Å", "energy_meV_per_magnetic_atom": -67}, {"order": "spins opposed in all of the Mn1–Mn3 pairs at 2.47 Å, half of the Mn2–Mn3 pairs at 2.49 Å and all of the Mn2–Mn2 pairs at 3.84 Å", "energy_meV_per_magnetic_atom": -65}, {"order": "parallel spins", "energy_meV_per_magnetic_atom": 0}]}, "ground_state": {"method": "r²SCAN+U", "program": "dft", "energy_above_hull_meV_per_atom": 0}, "notes_on_the_results": {"notes": ["By their coarse meshes of k-points, the list's energies can be several meV off.", "Spins are opposed in all of the Mn1–Mn3 pairs at 2.44 Å and in all of the Mn2–Mn3 pairs at 2.48 Å. The spins form alternating (001) layers, 2.0 to 2.5 Å apart. The pairs that O bridges at over 140° are Mn–O–Mn at 3.84 Å (180°), all opposed.", "This is the lowest state found from 23 collinear starts. The list's distances and energies, per Mn, are from rougher runs with fewer k-points, on the structure relaxed from parallel spins. With the two compared states relaxed and with the full k-points, this state lies 76 meV per Mn below parallel spins. The list leaves out further states, from −60 up."]}}